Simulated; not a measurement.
{"formula": "SnN2S2", "space_group": "C2/m", "property": "Seebeck coefficient against doping and temperature", "of": {"carriers": "holes"}, "method": {"name": "Boltzmann equation at a constant relaxation time, on HSE06's bands with spin–orbit coupling, as our own script fitted them to its levels and r²SCAN's", "program": "The DFT code and BoltzTraP2 26.3.1", "known_error": "In our only tests with gaps over 1 eV in r²SCAN, on three oxides and TiCoSb, whose gaps reach 2.2 eV, it fell short of all 14 measured coefficients, typically by a third. Our checks add no k-points between the lines that a note describes, so a value can occasionally be off by several times what they show, above all where many bands cross near an edge, as in a supercell."}, "notes": ["Each mass is that of one parabolic band with as many holes and the same conductivity or Seebeck coefficient.", "While one sign of carrier conducts, the coefficient depends on how the relaxation time changes with energy, and not on its length. The second set of values has scattering in proportion to the density of states, which in doped crystals missed measurements by more, nearly always falling short, and sometimes had the wrong sign.", "The highest power factor is sought among the dopings of 10¹⁷ to 10²¹ per cm³ that give the coefficient the carriers' own sign, and leave the Fermi level within 0.5 eV of the gap.", "Doping only moves the Fermi level in the static crystal's bands, which is crude at 10²¹ per cm³. Phonon drag and polarons are left out, and whether the crystal can be so doped or so heated isn't calculated.", "The remaining notes are on the crystal's structure and ground state.", "The gap in r²SCAN+rVV10 is typically 20 to 30% too narrow, by our tests."], "caution": "Some of these results are doubtful; see the notes after them.", "structure": {"cell": {"a": 6.34, "b": 3.655, "c": 9.993, "beta": 107.83}, "sites": [["Sn", "2a", 0, 0, 0], ["N", "4i", 0.0787, 0, 0.5425], ["S", "4i", 0.4075, 0, 0.1539]], "relaxed_in": "r²SCAN+rVV10", "starting_structure": "a calculated one from the Alexandria database"}, "values": {"net_doping_per_cm3": [1e+18, 1e+19, 1e+20, 1e+21], "seebeck_coefficient_microvolt_per_K": {"300 K": [702, 503, 305, 107], "600 K": [752, 554, 355, 156], "900 K": [782, 583, 385, 186]}, "seebeck_coefficient_with_scattering_by_density_of_states_microvolt_per_K": {"300 K": [703, 504, 308, 119], "600 K": [753, 554, 356, 153], "900 K": [772, 574, 375, 172]}, "seebeck_coefficient_by_axis_microvolt_per_K": {"best conducting": {"300 K": [705, 507, 307, 103], "600 K": [749, 550, 352, 151], "900 K": [778, 580, 381, 182]}, "second": {"300 K": [698, 500, 302, 111], "600 K": [756, 557, 359, 161], "900 K": [786, 587, 389, 190]}, "third": {"300 K": [null, null, null, null], "600 K": [null, null, null, null], "900 K": [null, null, null, null]}}, "conductivity_over_relaxation_time_1e18_per_ohm_m_s": {"300 K": [0.035, 0.35, 3.5, 31], "600 K": [0.029, 0.29, 2.9, 27], "900 K": [0.025, 0.25, 2.5, 23]}, "conductivity_over_relaxation_time_by_axis_1e18_per_ohm_m_s": {"best conducting": {"300 K": [0.056, 0.56, 5.6, 51], "600 K": [0.047, 0.47, 4.6, 42], "900 K": [0.039, 0.39, 3.9, 36]}, "second": {"300 K": [0.049, 0.49, 4.8, 42], "600 K": [0.041, 0.41, 4.1, 38], "900 K": [0.035, 0.35, 3.5, 33]}, "third": {"300 K": [null, null, null, null], "600 K": [null, null, null, null], "900 K": [null, null, null, null]}}, "fermi_level_below_the_valence_band_top_eV": {"300 K": [-0.16, -0.1, -0.04, 0.05], "600 K": [-0.36, -0.24, -0.12, 0.02], "900 K": [-0.57, -0.39, -0.21, -0.01]}, "conductivity_mass_in_electron_masses": {"300 K": [0.8, 0.8, 0.81, 0.91], "600 K": [0.96, 0.96, 0.97, 1.1], "900 K": [1.1, 1.1, 1.1, 1.2]}, "seebeck_mass_in_electron_masses": {"300 K": [5.0, 5.0, 4.9, 3.9], "600 K": [3.7, 3.7, 3.7, 3.2], "900 K": [3.1, 3.1, 3.1, 2.8]}, "highest_power_factor_over_relaxation_time_1e10_W_per_m_K2_s": {"300 K": 46, "600 K": 67, "900 K": 79}, "doping_at_that_power_factor_per_cm3": {"300 K": 4e+20, "600 K": 7e+20, "900 K": 1e+21}, "seebeck_coefficient_at_that_power_factor_microvolt_per_K": {"300 K": 182, "600 K": 186, "900 K": 189}, "gap_of_these_bands_eV": 2.49}, "ground_state": {"method": "r²SCAN+rVV10", "program": "dft", "energy_above_hull_meV_per_atom": 11, "magnetic_order": "none"}, "notes_on_the_results": {"notes": ["The bands are r²SCAN's, corrected by a fit to HSE06's own levels at 74 k-points. Near the edges the fit misses a point that is left out of it by about 2 meV, on average.", "The bands have a gap of 2.49 eV, against a gap of 1.98 eV in r²SCAN with spin–orbit coupling.", "Within 0.3 eV of their top, the valence bands have maxima at a point near k = (0.3, 0, −0.25) (2 valleys), at a point near k = (0.16, 0.16, −0.05) (2 valleys), at a point near k = (0.16, 0.16, −0.53) (2 valleys), at a point near k = (0.18, 0.2, −0.45) (2 valleys, 0.03 eV lower) and further off at other points. Here k is in the reciprocal axes of the conventional cell. Valleys with a barrier of under 15 meV between them count as one. Where two bands cross, the interpolation can make the crossing look like a valley.", "The sums count the calculated bands' states within 1.2 eV of the band edges, with BoltzTraP2's limit on the Fermi function's argument (fd._FD_XMAX) set to 60. For the second set, our script finds the mean squared velocity at each energy in bins of 0.005 meV, on up to eight randomly shifted k-meshes.", "BoltzTraP2 interpolated the bands from 3,156 k-points that symmetry leaves distinct, and misses further points near the edges by about 2 meV. The crystal's lattice planes lie up to 9.5 Å apart, so each k-point near a band edge was put on a line of 16 across the zone, at right angles to those planes. As a check, the sums were repeated with lines of half as many, and with a Fourier series that is smoother from one line to the next, each time with other random shifts. That changes the given tables of Seebeck coefficients and conductivities by 5% or less, with a coefficient's size taken as at least 86 μV/K and at most 500. Any that it changes by over 5%, or doesn't give, is null, as is an axis's coefficient wherever its conductivity is. So is any mass or power factor that rests on one, or itself changes by over 10%, or whose best doping isn't settled. The values along an axis are null wherever it conducts under 2% as well as the best, since the fit's errors of a few meV can exceed the bands' own dispersion along it.", "The values without an axis are for grains of all orientations side by side. In so low a symmetry the axes are the conductivity's principal ones, which are found anew at each doping and temperature. It can conduct under 5% as well along the third as it does at best, so the coefficient there is of little use.", "The remaining notes are on the crystal's structure and ground state.", "The crystal's relaxation began in space group P-1 with 5 atoms in the primitive cell, and ended within 0.03 Å of the higher symmetry of space group C2/m."]}, "run_times": {"this_property": ["r²SCAN single point, 2 runs (5 atoms): 10 s (112 k-points) and 13 s (360 k-points) on 4 vCPUs (AMD EPYC).", "r²SCAN single point with band energies, 3 runs (5 atoms, 112 k-points): from 9 s (bands at 98 k-points) to 25 s (bands at 297 k-points) on 4 vCPUs (AMD EPYC), summing to 46 s.", "r²SCAN+SOC single point with band energies, 6 runs (5 atoms, 112 k-points): from 4 s (bands at 4 k-points) to 23 s (bands at 182 k-points) on 16 vCPUs, summing to 82 s.", "Gaussian-process model of a hybrid's correction to the bands, 3 runs: 2 to 3 s each on 4 vCPUs (AMD EPYC), summing to 7 s.", "HSE06+SOC single point with band energies, 2 runs (5 atoms, 50 k-points, light settings): 35 s (bands at 28 k-points) and 41 s (bands at 20 k-points) on 16 vCPUs (Intel Xeon).", "r²SCAN+SOC single point with band energies, 10 runs (5 atoms, 112 k-points): from 11 s (bands at 245 k-points) to 35 s (bands at 244 k-points) on 16 vCPUs (Intel Xeon), summing to 2.6 min.", "BoltzTraP2, band interpolation and Boltzmann transport, 2 runs (5 atoms, 6 bands, 3,156 irreducible k-points): 2.0 to 2.1 min each on 16 vCPUs (AMD EPYC).", "BoltzTraP2, band interpolation and Boltzmann transport (5 atoms, 6 bands, 1,580 irreducible k-points): 51 s on 4 vCPUs (AMD EPYC).", "BoltzTraP2, band interpolation and search for valleys (5 atoms, 6 bands, 719 irreducible k-points): 15 s on 4 vCPUs (AMD EPYC).", "Together these used 2.7 vCPU-hours."]}}